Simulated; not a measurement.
{"formula": "Cs2KInH6", "space_group": "Fm-3m", "property": "orbital make-up of the electronic states", "method": {"name": "r²SCAN, with Löwdin's projections of the states", "program": "our DFT code", "known_error": "In our tests on 61 crystals, our DFT code and VASP agreed within 0.05 eV on a centre and 1 point on a share nine times in ten, but another choice of orbitals often changes a share by 10 to 60% of itself, and typically moves a centre by 0.1 eV, or by 0.3 for an early metal's d and 0.7 for a metal's p."}, "notes": ["Our DFT code projects the states on free atoms' orbitals, made orthogonal by Löwdin's method, and our own script averages over energy, so counts and shares are approximate.", "A shell's centre is the mean energy of the middle 80% of its filled states, over all its element's atoms, and its marks are the means around their 10% and 90% points. Its count includes its share of the bonds, so a formally empty shell has one too.", "The shares of the highest filled and the lowest empty state are means over any states that are degenerate with them. Those within 0.3 eV can differ, since a flatter band nearby can outweigh that state.", "The empty d shell of Cs isn't projected on, so the other atoms' shares take in part of that weight.", "These states are calculated without spin–orbit coupling, which would split Cs 5p and In 5p.", "The remaining notes are on the crystal's structure and ground state.", "The gap in r²SCAN is typically 20 to 30% too narrow, by our tests."], "caution": "Some of these results are doubtful; see the notes after them.", "values": {"filled_shells": {"Cs 5p": {"electrons_per_atom": 6.0, "centre_eV": -8.15, "lower_mark_eV": -8.4, "upper_mark_eV": -7.6}, "K 3p": {"electrons_per_atom": 6.0, "centre_eV": -13.41, "lower_mark_eV": -13.5, "upper_mark_eV": -13.3}, "In 5s": {"electrons_per_atom": 0.9, "centre_eV": -5.46, "lower_mark_eV": -6.8, "upper_mark_eV": -5.3}, "In 5p": {"electrons_per_atom": 2.0, "centre_eV": -2.27, "lower_mark_eV": -4.5, "upper_mark_eV": -2.1}, "H 1s": {"electrons_per_atom": 1.4, "centre_eV": -1.54, "lower_mark_eV": -4.6, "upper_mark_eV": -0.1}}, "shares_within_0.3_eV_of_the_valence_band_top_percent": {"H 1s": 92, "the rest": 8}, "shares_within_0.3_eV_of_the_conduction_band_bottom_percent": {"In 5s": 47, "H 1s": 4, "In 5p": 1, "the rest": 48}, "shares_of_the_highest_filled_state_percent": {"H 1s": 94, "the rest": 6}, "shares_of_the_lowest_empty_state_percent": {"In 5s": 48, "H 1s": 2, "the rest": 49}}, "structure": {"cell": {"a": 9.163}, "sites": [["Cs", "8c", 0.25, 0.25, 0.25], ["K", "4a", 0, 0, 0], ["In", "4b", 0.5, 0.5, 0.5], ["H", "24e", 0.2859, 0, 0]], "relaxed_in": "r²SCAN", "starting_structure": "a calculated one from the Alexandria database"}, "ground_state": {"method": "r²SCAN", "program": "our DFT code", "energy_above_hull_meV_per_atom": 0, "magnetic_order": "none"}, "notes_on_the_results": {"notes": ["Energies are from the valence-band top, and states are counted down to −12 eV, or −17 for Cs 5p, K 3p, In 5s and In 5p. A shell may have gaps between its marks, so its centre is a mean and needn't be a level. Weight in a distant band can pull a mark far out, and the centre too.", "The highest energy at which Cs 5p holds most of the states is −7.87 eV, and the next band begins 1.90 eV above that. The highest energy at which K 3p holds most of the states is −13.37 eV, and the next band begins 0.05 eV above that.", "The rest of the states lies in shells that aren't named, such as most elements' outer s, or in no orbital, as between the atoms. At the conduction-band bottom it is so large that the named shells are a poor description. Most metals' empty p shells aren't projected on, so their neighbours' counts and shares take in part of that weight."]}, "run_times": {"this_property": ["Our DFT code, r²SCAN single point with density of states (10 atoms, 5×5×5 k-mesh, 11×11×11 k-mesh for the density of states): 4 s on 16 vCPUs (Intel Xeon)."]}}